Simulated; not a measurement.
{"formula": "C7H12N2O6", "space_group": "P2_1", "property": "effective masses", "method": {"name": "r²SCAN+rVV10 without spin–orbit coupling or phonons, as the bare bands' conductivity masses, averaged over each edge's carriers at 300 K", "program": "The DFT code and BoltzTraP2 26.3.1"}, "notes": ["A carrier's mass is the harmonic mean over directions.", "The distance to the next band is the least at one k-point, among the states within 0.1 eV of the edge.", "Values are capped at 50 mₑ. A heavier mass is only rough, and the interpolation's noise can make it far too light.", "Coordinates of k are in the reciprocal axes of the conventional cell.", "The remaining notes are on the crystal's structure and ground state.", "In a crystal of molecules, the gap in r²SCAN+rVV10 was typically 35 to 45% narrower than by G₀W₀ in our tests."], "caution": "Some of these results are doubtful; see the notes after them.", "structure": {"cell": {"a": 6.136, "b": 6.199, "c": 12.677, "beta": 102.15}, "sites": [["C", "2a", 0.0255, 0, 0.1253], ["C", "2a", 0.0125, 0.3085, 0.4417], ["C", "2a", 0.1601, 0.2954, 0.5504], ["C", "2a", 0.1751, 0.6127, 0.8463], ["C", "2a", 0.2123, 0.326, 0.3933], ["C", "2a", 0.3508, 0.3055, 0.5004], ["C", "2a", 0.3867, 0.5417, 0.9233], ["H", "2a", -0.0025, 0.8904, 0.8019], ["H", "2a", 0.0717, 0.8206, 0.2628], ["H", "2a", 0.1266, 0.8935, 0.9335], ["H", "2a", 0.1852, 0.5818, 0.7628], ["H", "2a", 0.2598, 0.7684, 0.1799], ["H", "2a", 0.2749, 0.9334, 0.836], ["H", "2a", 0.3401, 0.8009, 0.5158], ["H", "2a", 0.3591, 0.165, 0.7319], ["H", "2a", 0.3729, 0.5688, 1.0068], ["H", "2a", 0.4145, 0.3703, 0.9125], ["H", "2a", 0.4557, 0.4878, 0.2551], ["H", "2a", 0.4692, 0.1293, 0.0922], ["O", "2a", 0.0842, 0.054, 0.0414], ["O", "2a", 0.132, 0.2811, 0.6443], ["O", "2a", 0.1917, 0.8044, 0.595], ["O", "2a", 0.2448, 0.3503, 0.3005], ["O", "2a", 0.438, 0.798, 0.4583], ["O", "2a", 0.4687, 0.0862, 0.7862], ["N", "2a", 0.1206, 0.8456, 0.192], ["N", "2a", 0.1424, 0.8488, 0.8565]], "relaxed_in": "r²SCAN+rVV10", "starting_structure": "a measured one from the Crystallography Open Database"}, "values": {"electron_mass_mₑ": 2.0, "electron_masses_by_direction_mₑ": {"along a": 1.1, "along b": 1.6, "normal to the ab plane": "over 50"}, "electron_density_of_states_mass_mₑ": 2.7, "effective_density_of_conduction_states_at_300_K_per_cm3": 1.1e+20, "conduction_bottom_at": "zone-boundary point k = (0.5, 0, 0)", "distance_to_the_next_conduction_band_eV": 0.68, "hole_mass_mₑ": 3.4, "hole_masses_by_direction_mₑ": {"along a": 1.2, "along b": 35, "normal to the ab plane": "over 50"}, "hole_density_of_states_mass_mₑ": 7.7, "effective_density_of_valence_states_at_300_K_per_cm3": 5.3e+20, "valence_top_at": "zone-boundary point k = (0.5, 0, 0)", "distance_to_the_next_valence_band_eV": 0.0}, "ground_state": {"method": "r²SCAN+rVV10", "program": "dft", "energy_above_hull_meV_per_atom": 184, "magnetic_order": "none"}, "notes_on_the_results": {"notes": ["Electrons, whose edge lies at the zone-boundary point k = (0.5, 0, 0): 1.13 mₑ along a, 1.62 along b and over 20000 normal to the ab plane, with a harmonic mean of 1.99. Their density-of-states mass, with all bands and valleys, is 2.73 mₑ. At the edge's own wavevector, the next band lies 0.81 eV higher. Among the states within 0.1 eV of the edge, that vertical distance falls to about 0.68 eV.", "Holes, whose edge lies at the zone-boundary point k = (0.5, 0, 0): 1.18 mₑ along a, 34.8 along b and 200 normal to the ab plane, with a harmonic mean of 3.42. Their density-of-states mass, with all bands and valleys, is 7.66 mₑ. At the edge's own wavevector, the next band lies 0.11 eV lower. Among the states within 0.1 eV of the edge, that vertical distance falls to zero.", "The remaining notes are on the crystal's structure and ground state.", "Its volume ends 6% smaller than in the measured structure from which it began. The calculation leaves out thermal and zero-point expansion."], "on_the_method": {"known_error": "We have no test on crystals of molecules or on bands as narrow as its holes', whose masses depend strongly on the functional, and whose real carriers often hop as small polarons."}}, "run_times": {"this_property": ["r²SCAN+rVV10 single point with band energies, 6 runs (54 atoms, 24 k-points): from 11 s (bands at 2 k-points) to 82 s (bands at 320 k-points) on 16 vCPUs (AMD EPYC), summing to 4.8 min.", "BoltzTraP2, band interpolation and Boltzmann transport (54 atoms, 5 bands, 482 irreducible k-points): 4 s on 4 vCPUs (Intel Xeon).", "Together these used 78 vCPU-minutes."]}}